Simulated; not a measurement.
{"formula": "CuAlSeS", "space_group": "I2_12_12_1", "property": "self-trapping of a carrier as a small polaron", "of": {"carrier": "electron"}, "method": {"name": "r²SCAN supercell at one k-point, searched from several distortions in PBEsol, with the carrier's self-interaction avoided by taking its energy from an orbital of the distorted, neutral cell and its forces from a run with a twentieth of it", "program": "VASP 6.6.1, with our DFT code for the permittivities", "known_error": "In 34 cases in oxides and halides, of which only three were free holes, it agreed with measurement on whether a carrier traps itself."}, "notes": ["A starting distortion around a single atom was calculated for Cu and Al, and for no other element.", "The remaining notes are on the crystal's structure and ground state.", "r²SCAN puts Cu's and Ag's filled d levels too high, so such a compound's gap is typically 0.6 to 1.1 eV too narrow, and can close."], "values": {"trapping_energy_eV": 0.0}, "structure": {"cell": {"a": 5.447, "b": 5.436, "c": 10.765}, "sites": [["Cu", "4c", 0, 0.25, 0.1395], ["Al", "4c", 0, 0.25, 0.6297], ["Se", "4b", 0.25, 0.4978, 0], ["S", "4a", 0.2614, 0, 0.25]], "relaxed_in": "r²SCAN", "starting_structure": "a calculated one from the Materials Project"}, "ground_state": {"method": "r²SCAN", "program": "our DFT code", "energy_above_hull_meV_per_atom": 9, "magnetic_order": "none"}, "notes_on_the_results": {"notes": ["The supercell has 48 atoms, and its images lie 10.2 Å apart. In that cell, at one mean-value k-point, away from Γ, VASP relaxed three starting distortions with PBEsol, in which none bound the electron, and then the likeliest of them with r²SCAN. In r²SCAN, at that k-point, the undistorted cell's lowest empty orbital is 36% on Cu, 35% on S, 19% on Al and 10% on Se, counting only what lies within spheres about the atoms, which would miss much of it if it is s-like.", "No self-trapped electron was found. From the likeliest starting structure it spread too far to count as localised in both functionals, even when the forces that it exerts on the atoms were artificially increased. So the trapping energy is given as 0. A large polaron, wider than the cell, isn't ruled out."]}, "run_times": {"this_property": ["Our DFT code, r²SCAN single point (8 atoms, 72 k-points): 6 s on 4 vCPUs (AMD EPYC 9R45).", "Our DFT code, r²SCAN DFPT Γ-point phonons, permittivity and Born charges with their ground state (8 atoms, 96 k-points, further k-points of its own for the field's response): 32 s on 16 vCPUs (AMD EPYC).", "pydefect, finite-size charge corrections: 3 s on 4 vCPUs (AMD EPYC)."]}}